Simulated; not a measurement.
{"material": "amorphous Si₅₆Li₂₉Y₁₅ oxide", "family": "silicate glasses and oxynitrides", "design": {"base": "Si", "second": "Y", "second_percent": 15, "third": "Li", "third_percent": 29, "fourth": null, "fourth_percent": 0, "nitrogen": 0}, "nominal_atomic_percent": {"Li": 11.65, "O": 59.84, "Si": 22.49, "Y": 6.02}, "method": "One cell of this glass, which learned potentials quenched from the melt and DFT then relaxed. One cell's values scatter about the glass's. Springs kept the hot anions from pairing. So fast a quench leaves more disorder than a real glass has, and the composition may really crystallise or unmix. VASP then calculated the cells in r²SCAN+rVV10 at one k-point, without spin. A cell counts as relaxed if no force is over 0.15 eV/Å. A learned potential proposes how the ions follow a strain or a field, and directions in which it slides are pinned. That can leave one cell's modulus a fifth too high. The moduli are Voigt's averages, an upper bound. Neighbours are counted within 1.32 times the cation's usual distance to its three nearest anions, and their means are over the cations. The mean bond length averages each kind of bond's median. The formation energy is from the elements' crystals and molecules, whose runs had their own cutoff and k-meshes, with no correction. The electrons' responses are plain r²SCAN's. The spectrum is of independent electrons on a finer mesh, with the empty bands raised by HSE06's shift. Tauc's line is fitted where α is 30,000 to 200,000 per cm, and no gap is given where it ends well below the cells' lowest transitions. The index is at 633 nm, from ε∞ in a finite field, with that spectrum's dispersion.", "check_against_measurements": {"summary": "Against measurements on dense films and bulk glasses of oxides and oxynitrides, this method's mean error, and its root-mean-square error in a change, were: density 1% low and 5% (45 cases); Young's modulus 18% low and 21% (29 cases); index 1% high and 3% (34 cases); dielectric constant κ 3% low and 37% (76 cases); Tauc gap 13% low and 23% (31 cases, and 1 with no value). Over amorphous materials of all sorts, they were 1% high and 2% for 50 bond lengths, and 1% high and 13% for 53 coordination numbers. No formation energy or thermal conductivity was compared.", "properties": {"density": {"bar": "met", "least_change_taken_as_resolved": "12%"}, "Young's modulus": {"bar": "missed, with an error in a change of 21% (23% among films), against a bar of 11% and 64% for predicting no change", "least_change_taken_as_resolved": "26%"}, "refractive index": {"bar": "missed, with an error in a change of 4.1% among films, against a bar of 3.5% and 19% for predicting no change", "least_change_taken_as_resolved": "7%"}, "dielectric constant κ": {"bar": "missed, with an error in a change of 37% (45% among films), against a bar of 15% and 90% for predicting no change", "least_change_taken_as_resolved": "57%"}, "Tauc gap": {"bar": "missed, with an error in a change of 23%, against a bar of 9% and 39% for predicting no change", "least_change_taken_as_resolved": "26%"}, "mean bond length": {"bar": "missed, with an error in a change of 2.7% among films, against a bar of 2% and 22% for predicting no change", "least_change_taken_as_resolved": "4%"}, "mean coordination number": {"bar": "missed, with an error in a change of 13% (15% among films), against a bar of 10% and 69% for predicting no change", "least_change_taken_as_resolved": "17%"}}}, "atoms_in_the_cell": {"Li": 12, "O": 61, "Si": 23, "Y": 6}, "density_g_per_cm3": 2.891, "youngs_modulus_gpa": 75.891, "mean_coordination": 4.341, "mean_bond_length_angstrom": 1.866, "formation_energy_ev_per_atom": -3.022, "static_dielectric_constant": 7.264, "refractive_index": 1.606, "tauc_gap_ev": 6.723, "bulk_modulus_gpa": 57.708, "shear_modulus_gpa": 29.626, "electronic_dielectric_constant": 2.542, "hse06_gap_between_levels_at_gamma_ev": 6.192, "failures": [], "structure_from_the_learned_potential": {"cubic_cell_side_angstrom": 10.899, "positions_angstrom": {"Li": [[4.496, 5.753, 9.135], [3.636, 5.459, 3.695], [6.347, 10.492, 7.14], [6.308, 4.217, 3.968], [8.567, 4.792, 10.057], [7.423, 9.657, 9.538], [10.181, 4.142, 4.468], [4.766, 2.554, 2.223], [9.293, 10.613, 6.369], [0.247, 9.197, 5.754], [0.357, 1.025, 7.243], [3.023, 3.592, 10.755]], "O": [[4.809, 2.164, 9.708], [9.267, 3.615, 7.822], [9.858, 0.192, 8.268], [3.257, 1.743, 5.812], [6.426, 0.283, 8.943], [6.448, 5.264, 5.715], [10.081, 2.272, 10.146], [0.474, 7.228, 4.944], [6.813, 8.824, 0.214], [9.421, 4.353, 0.812], [2.96, 4.789, 9.257], [4.131, 1.266, 3.428], [8.87, 1.919, 1.701], [3.204, 8.283, 0.663], [4.998, 6.467, 7.542], [4.864, 3.95, 0.498], [5.913, 10.536, 5.221], [6.844, 7.812, 6.24], [4.027, 4.334, 6.519], [10.149, 10.532, 3.202], [9.278, 9.086, 5.231], [9.897, 7.93, 2.845], [10.127, 2.145, 4.024], [10.546, 7.488, 7.356], [6.085, 1.7, 1.056], [0.913, 2.799, 7.466], [5.451, 6.444, 10.707], [1.615, 7.238, 2.571], [4.412, 10.429, 10.503], [4.266, 3.722, 3.799], [6.302, 5.299, 2.161], [3.813, 0.63, 8.116], [0.543, 2.443, 1.168], [7.607, 1.202, 3.782], [3.271, 9.811, 4.269], [0.32, 4.958, 9.012], [8.944, 6.142, 5.742], [5.797, 2.293, 5.264], [0.16, 0.228, 5.64], [1.549, 0.92, 3.545], [8.823, 10.508, 10.545], [7.206, 3.247, 9.984], [0.175, 5.013, 6.372], [0.593, 0.151, 10.453], [1.537, 9.321, 7.298], [2.845, 10.656, 1.696], [6.839, 7.765, 8.852], [10.768, 8.873, 9.443], [5.17, 9.585, 2.044], [7.73, 9.465, 3.041], [1.633, 6.102, 0.198], [7.3, 6.997, 3.866], [4.409, 6.676, 4.936], [8.046, 6.447, 0.033], [3.737, 5.964, 1.759], [4.972, 9.14, 7.42], [10.537, 5.473, 3.188], [1.832, 7.15, 8.758], [2.08, 2.286, 9.902], [8.233, 3.845, 3.54], [7.753, 0.956, 6.489]], "Si": [[6.784, 1.005, 5.195], [2.508, 6.958, 1.255], [5.91, 2.768, 10.778], [0.217, 6.937, 3.344], [4.844, 5.628, 6.091], [0.783, 1.741, 10.583], [10.804, 4.026, 7.697], [1.669, 5.716, 9.499], [8.664, 2.337, 3.286], [10.47, 6.498, 6.107], [7.437, 6.533, 5.379], [5.861, 7.837, 7.553], [6.847, 7.379, 10.48], [0.778, 8.271, 8.244], [2.94, 0.148, 3.269], [4.864, 0.544, 9.324], [4.239, 2.382, 4.692], [0.071, 0.71, 4.132], [5.165, 5.459, 1.104], [9.211, 9.247, 3.661], [3.949, 9.712, 0.984], [9.882, 2.862, 0.799], [10.197, 10.38, 9.708]], "Y": [[3.312, 10.272, 6.433], [7.266, 10.668, 1.307], [8.3, 1.821, 8.547], [8.482, 5.8, 2.18], [3.067, 2.833, 7.848], [5.699, 8.695, 3.992]]}}, "structure_relaxed_by_dft": {"cubic_cell_side_angstrom": 10.874, "positions_angstrom": {"Li": [[4.496, 5.729, 9.124], [3.574, 5.468, 3.685], [6.341, 10.457, 7.116], [6.281, 4.235, 3.932], [8.583, 4.792, 10.006], [7.41, 9.639, 9.517], [10.164, 4.129, 4.492], [4.74, 2.57, 2.204], [9.262, 10.574, 6.372], [0.244, 9.167, 5.758], [0.379, 0.976, 7.256], [3.052, 3.544, 10.714]], "O": [[4.804, 2.165, 9.673], [9.232, 3.622, 7.803], [9.829, 0.162, 8.266], [3.218, 1.746, 5.782], [6.423, 0.285, 8.919], [6.439, 5.247, 5.706], [10.078, 2.258, 10.122], [0.5, 7.225, 4.946], [6.795, 8.806, 0.227], [9.429, 4.354, 0.803], [2.954, 4.762, 9.242], [4.113, 1.277, 3.407], [8.856, 1.927, 1.696], [3.181, 8.269, 0.625], [4.992, 6.441, 7.526], [4.854, 3.943, 0.492], [5.874, 10.516, 5.204], [6.837, 7.791, 6.227], [4.003, 4.32, 6.478], [10.104, 10.519, 3.196], [9.253, 9.049, 5.231], [9.889, 7.92, 2.842], [10.084, 2.147, 4.034], [10.521, 7.471, 7.351], [6.072, 1.7, 1.056], [0.902, 2.772, 7.463], [5.441, 6.431, 10.672], [1.634, 7.24, 2.577], [4.403, 10.402, 10.464], [4.249, 3.737, 3.772], [6.301, 5.294, 2.149], [3.817, 0.629, 8.071], [0.567, 2.436, 1.172], [7.566, 1.206, 3.758], [3.226, 9.798, 4.244], [0.312, 4.939, 9.003], [8.942, 6.116, 5.726], [5.763, 2.296, 5.256], [0.171, 0.217, 5.627], [1.529, 0.945, 3.513], [8.798, 10.494, 10.553], [7.206, 3.249, 9.962], [0.198, 4.996, 6.363], [0.598, 0.126, 10.449], [1.513, 9.327, 7.318], [2.824, 10.645, 1.668], [6.825, 7.765, 8.832], [10.73, 8.819, 9.466], [5.136, 9.546, 2.042], [7.697, 9.436, 3.048], [1.608, 6.085, 0.208], [7.299, 6.973, 3.85], [4.411, 6.679, 4.919], [8.042, 6.436, 0.025], [3.734, 5.965, 1.753], [4.945, 9.112, 7.39], [10.533, 5.461, 3.196], [1.838, 7.126, 8.738], [2.099, 2.242, 9.871], [8.206, 3.854, 3.534], [7.733, 0.954, 6.464]], "Si": [[6.749, 1.008, 5.178], [2.5, 6.947, 1.244], [5.904, 2.767, 10.746], [0.236, 6.928, 3.346], [4.834, 5.612, 6.071], [0.802, 1.715, 10.569], [10.777, 4.009, 7.684], [1.666, 5.695, 9.486], [8.63, 2.344, 3.277], [10.464, 6.483, 6.1], [7.435, 6.513, 5.365], [5.846, 7.819, 7.535], [6.837, 7.366, 10.454], [0.772, 8.25, 8.253], [2.918, 0.165, 3.243], [4.858, 0.543, 9.289], [4.209, 2.395, 4.674], [0.063, 0.717, 4.123], [5.156, 5.45, 1.099], [9.183, 9.22, 3.659], [3.929, 9.69, 0.968], [9.881, 2.86, 0.796], [10.168, 10.333, 9.715]], "Y": [[3.286, 10.245, 6.4], [7.247, 10.653, 1.323], [8.289, 1.816, 8.525], [8.48, 5.793, 2.165], [3.062, 2.819, 7.812], [5.682, 8.66, 3.985]]}}, "run_times": ["melt and quench on the learned potential PET-MAD-S 1.6 (with VASP's single points, to correct its pressure), 6 runs (100 to 102 atoms): 3,587 to 6,540 s each on 4 vCPUs (AMD EPYC, Intel Xeon).", "r²SCAN+rVV10 relaxation in VASP, 6 runs (100 to 102 atoms): 221 to 1,115 s each on 16 vCPUs (AMD EPYC, Intel Xeon).", "r²SCAN response to a field in VASP, 4 runs (102 atoms): 1,320 to 1,539 s each on 16 vCPUs (AMD EPYC, Intel Xeon).", "r²SCAN+rVV10 force constants in VASP, 4 runs (102 atoms): 397 to 721 s each on 16 vCPUs (AMD EPYC, Intel Xeon).", "r²SCAN+rVV10 elastic constants in VASP, 6 runs (100 to 102 atoms): 611 to 1,401 s each on 16 vCPUs (AMD EPYC, Intel Xeon).", "HSE06 levels in VASP, 4 runs (102 atoms): 133 to 190 s each on 16 vCPUs (AMD EPYC).", "r²SCAN optical spectrum in VASP, 4 runs (102 atoms): 588 to 1,184 s each on 16 vCPUs (AMD EPYC, Intel Xeon)."]}